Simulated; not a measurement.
{"material": "amorphous SiO₂/largely crystalline HfO₂ with an oxide layer of 50% Ga and 50% Lu", "family": "dipole layers between amorphous silica and largely crystalline hafnia", "design": {"dopant": "Ga", "codopant": "Lu", "share": 50}, "added_cations_1e14_per_cm2": {"Ga": 3.63, "Lu": 3.63}, "method": "Learned potentials made this structure. NEP89 quenched the two films, and PET-MAD relaxed them, and then, with every mass set to 25 u, melted the middle of the stack at 5000 K, held it at 3200 K for 4.5 ps, cooled it to 1400 K in 9 ps and then to 100 K, and relaxed it. r²SCAN at 500 eV (PAW, Γ point, dipole correction) then relaxed it for up to 12 steps, towards 0.12 eV/Å. Atoms tagged 0 stayed where the potentials put them, and those tagged 2 moved as one body. The undoped stacks' and crystalline oxides' values were calculated beforehand in the DFT code, with the same PAW files. A threshold shift is the vacuum step of a blank, which is the same stack with a layer of HfO₂, less this stack's.", "check_against_measurements": "This method missed its check: for six elements, differences between mean shifts were 0.32 V off, where 0.25 was allowed and predicting no change gives 0.44. That supports a large change's direction, and not its size. The other quantities are unchecked. No measured shift was compared for Ga. No measured shift was compared for Lu.", "limits": "There is no silicon channel, gate metal or fixed charge, and the layer was put at the interface by hand. The potentials have no explicit long-range electrostatics. PET-MAD's energies favour large dipoles more than r²SCAN's do, so it probably exaggerates differences between layers. The slab's free faces can set its gap. The melt's height is fixed by an assumed volume for each oxide, which the added thickness mostly repeats.", "note": "This is one small glass. Its step scatters from glass to glass by 0.6 to 1.2 V, depending on the layer, so only the mean of many is a prediction. A state's shares are as the DFT code divides it among the atoms, and another division would give other shares.", "zero_of_the_shifts": "The blank only adds HfO₂ to HfO₂, which should shift nothing, yet its vacuum step lies 0.26 ± 0.05 V from that of the stack with no layer, for an unknown cause. So the zero of these shifts is unsure by about that much, and those from the blank were mostly more negative than the measured ones.", "threshold_shift_of_all_cells_V": {"mean": 0.022, "standard_error": 0.071, "cells": 127, "mean_from_the_stack_with_no_layer": 0.288}, "r2SCAN": {"vacuum_step_hafnia_less_silica_eV": -0.897, "slab_gap_eV": 4.083, "highest_filled_state_shares": {"Si": 0.0, "O": 0.95, "Hf": 0.04, "Lu": 0.0, "Ga": 0.0}, "lowest_empty_state_shares": {"Si": 0.09, "O": 0.58, "Hf": 0.1, "Lu": 0.03, "Ga": 0.21}, "threshold_shift_V": -0.935, "largest_force_left_eV_per_angstrom": 0.049, "dopants": {"Ga": {"effective_coordination_number": 3.81, "oxygen_bond_angstrom": 1.844, "share_of_its_oxygens_on_Si": 0.64, "share_of_its_oxygens_on_Hf": 0.36}, "Lu": {"effective_coordination_number": 5.59, "oxygen_bond_angstrom": 2.215, "share_of_its_oxygens_on_Si": 0.42, "share_of_its_oxygens_on_Hf": 0.74}}, "Si_O_Si_bridges": 39, "oxygens_on_one_Si": 17, "O_O_bonds": 0}, "structure_from_the_learned_potentials": {"cell_angstrom": [10.5, 10.5, 29.0], "elements": "Si O O O O Si O Si O O O O O O O O Si O O O O Si Si O Si Si Si Si O O O O O O O O O Si O O O Si Si O O O Si O Si Si Si Si O O Si O O O O O O O Si Si O O Si Si O Si O O Hf O O O Hf O O Hf O Hf Hf Hf O O O Hf Hf Hf O O O O O O O O O O O Hf O Hf Hf O O O Hf Hf O Hf O Hf O O O O O Hf Hf O O O O O Hf O O O O Hf Hf O Hf O O O O O O O Hf Hf Lu Lu O O Ga Ga Ga O Lu O O Lu O O O Ga O O O O", "tags": "11111001100110100000000001110111011111111100100110011011011010110000000121211111112121121212121212212222112111111121222221222111221221112222122211111111111111111111", "positions_angstrom": [[2.598, 9.756, 11.051], [6.406, 4.099, 11.862], [6.104, 4.817, 17.664], [2.535, 8.161, 10.763], [3.957, 10.433, 10.446], [8.188, 0.898, 6.893], [1.486, 5.811, 5.244], [5.18, 2.791, 11.589], [2.498, 4.0, 13.964], [5.612, 6.841, 7.241], [10.018, 4.666, 8.503], [8.357, 3.387, 10.113], [8.722, 2.322, 16.1], [2.063, 1.444, 7.864], [8.814, 8.829, 10.48], [3.98, 1.221, 5.915], [5.26, 0.381, 6.486], [0.76, 6.857, 7.559], [5.217, 0.581, 8.087], [10.128, 4.132, 5.997], [8.543, 2.496, 7.22], [6.962, 6.324, 8.039], [1.515, 7.2, 6.153], [6.756, 0.891, 6.081], [4.861, 9.972, 9.195], [1.696, 6.828, 11.154], [9.319, 2.11, 10.519], [6.914, 7.892, 13.432], [9.312, 0.175, 5.919], [10.178, 10.153, 12.861], [2.671, 5.968, 12.156], [5.294, 10.445, 15.114], [3.102, 7.544, 6.367], [0.365, 7.25, 11.938], [7.182, 4.61, 14.432], [5.34, 1.638, 12.624], [6.271, 9.44, 9.8], [9.129, 0.898, 12.559], [1.437, 10.472, 10.163], [10.333, 1.74, 9.312], [6.616, 5.358, 9.382], [6.356, 5.143, 13.215], [1.259, 4.335, 5.958], [4.125, 8.691, 8.502], [1.469, 5.849, 9.862], [7.865, 5.227, 7.174], [2.407, 1.551, 6.234], [0.945, 4.515, 18.111], [1.879, 4.257, 15.463], [0.943, 5.465, 8.381], [9.067, 4.085, 7.252], [7.785, 9.151, 9.289], [8.556, 8.024, 13.649], [0.387, 9.993, 7.783], [9.611, 1.224, 16.85], [7.996, 0.993, 13.675], [1.448, 0.438, 5.538], [8.393, 0.86, 11.043], [4.758, 5.088, 13.67], [7.754, 7.709, 8.472], [9.971, 2.269, 12.049], [8.077, 10.421, 8.238], [6.876, 3.993, 10.183], [3.353, 4.707, 12.833], [0.643, 8.482, 5.601], [5.111, 9.277, 6.162], [0.287, 9.986, 6.16], [4.492, 8.036, 7.045], [2.027, 2.975, 5.5], [0.948, 0.635, 8.784], [1.867, 4.512, 7.461], [0.809, 2.736, 20.004], [8.472, 9.772, 22.217], [8.782, 2.75, 20.107], [4.592, 9.765, 23.704], [5.726, 0.726, 17.763], [1.566, 9.363, 17.177], [7.672, 9.559, 16.354], [2.622, 5.585, 16.104], [2.104, 6.236, 18.276], [8.616, 4.4, 18.045], [4.61, 8.114, 19.524], [0.638, 1.011, 23.314], [4.146, 1.206, 16.282], [7.357, 1.023, 21.934], [8.73, 6.152, 20.01], [5.85, 8.236, 17.748], [5.889, 1.018, 23.328], [7.561, 6.21, 18.273], [3.229, 6.256, 22.223], [0.642, 9.822, 19.032], [1.783, 9.758, 23.742], [3.435, 6.342, 19.978], [4.592, 6.26, 23.705], [3.079, 8.12, 17.963], [1.784, 6.256, 23.742], [5.962, 9.75, 19.88], [7.037, 6.272, 23.756], [1.787, 2.757, 23.741], [0.752, 6.36, 19.803], [4.642, 4.516, 21.74], [0.64, 8.009, 23.319], [4.638, 1.013, 21.742], [0.639, 4.509, 23.318], [2.127, 2.864, 18.454], [6.362, 9.221, 12.75], [4.595, 2.768, 23.697], [5.972, 6.39, 19.661], [10.025, 1.124, 19.69], [10.126, 8.064, 19.578], [5.364, 2.768, 16.09], [4.658, 0.946, 19.623], [3.549, 4.519, 18.191], [10.013, 4.443, 19.618], [9.885, 1.023, 21.73], [5.892, 2.777, 19.513], [9.889, 8.017, 21.735], [4.642, 8.008, 21.745], [9.842, 9.772, 23.688], [5.888, 4.518, 23.33], [8.475, 6.272, 22.223], [8.533, 8.085, 18.344], [7.36, 8.02, 21.937], [7.038, 2.77, 23.75], [7.034, 9.77, 23.747], [6.107, 7.546, 14.813], [4.947, 4.594, 19.632], [3.489, 9.767, 20.129], [2.111, 1.008, 21.926], [9.843, 6.266, 23.696], [3.183, 1.045, 18.076], [8.473, 2.773, 22.219], [3.228, 9.759, 22.225], [0.991, 8.483, 15.223], [7.354, 9.74, 18.451], [0.529, 7.639, 17.595], [9.886, 4.52, 21.734], [2.115, 8.007, 21.933], [7.359, 4.525, 21.939], [2.111, 4.508, 21.928], [3.446, 2.727, 20.081], [9.845, 2.768, 23.69], [5.89, 8.016, 23.332], [3.227, 2.76, 22.22], [9.324, 8.252, 15.843], [8.875, 4.468, 15.75], [5.741, 2.804, 10.05], [2.606, 2.966, 16.267], [6.0, 8.919, 15.995], [9.578, 8.508, 12.083], [6.286, 0.357, 13.527], [3.803, 3.612, 11.711], [4.671, 4.727, 16.117], [8.359, 6.433, 16.387], [8.774, 9.838, 20.119], [6.986, 2.679, 17.702], [0.326, 4.392, 15.304], [8.543, 0.942, 18.145], [10.207, 10.329, 16.321], [1.606, 9.768, 14.125], [0.348, 1.8, 17.759], [2.53, 0.018, 15.632], [6.712, 6.544, 12.513], [2.525, 10.058, 12.629]]}, "structure_after_r2SCAN": {"cell_angstrom": [10.5, 10.5, 29.0], "elements": "Si O O O O Si O Si O O O O O O O O Si O O O O Si Si O Si Si Si Si O O O O O O O O O Si O O O Si Si O O O Si O Si Si Si Si O O Si O O O O O O O Si Si O O Si Si O Si O O Hf O O O Hf O O Hf O Hf Hf Hf O O O Hf Hf Hf O O O O O O O O O O O Hf O Hf Hf O O O Hf Hf O Hf O Hf O O O O O Hf Hf O O O O O Hf O O O O Hf Hf O Hf O O O O O O O Hf Hf Lu Lu O O Ga Ga Ga O Lu O O Lu O O O Ga O O O O", "tags": "11111001100110100000000001110111011111111100100110011011011010110000000121211111112121121212121212212222112111111121222221222111221221112222122211111111111111111111", "positions_angstrom": [[2.578, 9.799, 11.008], [6.334, 4.145, 11.709], [5.805, 5.144, 17.385], [2.457, 8.235, 10.623], [3.941, 10.465, 10.413], [8.188, 0.898, 6.893], [1.486, 5.811, 5.244], [5.064, 2.888, 11.394], [2.385, 4.03, 13.654], [5.612, 6.841, 7.241], [10.018, 4.666, 8.503], [8.32, 3.397, 9.991], [8.457, 2.677, 15.8], [2.063, 1.444, 7.864], [8.83, 8.887, 10.426], [3.98, 1.221, 5.915], [5.26, 0.381, 6.486], [0.76, 6.857, 7.559], [5.217, 0.581, 8.087], [10.128, 4.132, 5.997], [8.543, 2.496, 7.22], [6.962, 6.324, 8.039], [1.515, 7.2, 6.153], [6.756, 0.891, 6.081], [4.861, 9.972, 9.195], [1.638, 6.922, 11.085], [9.281, 2.131, 10.421], [6.711, 8.012, 13.228], [9.312, 0.175, 5.919], [10.076, 10.246, 12.808], [2.66, 6.146, 12.079], [4.992, 10.643, 14.858], [3.102, 7.544, 6.367], [0.306, 7.328, 11.872], [7.135, 4.804, 14.189], [5.157, 1.772, 12.469], [6.264, 9.428, 9.784], [9.01, 0.981, 12.465], [1.405, 10.549, 10.183], [10.314, 1.753, 9.241], [6.579, 5.386, 9.349], [6.261, 5.262, 12.99], [1.259, 4.335, 5.958], [4.125, 8.691, 8.502], [1.444, 5.861, 9.856], [7.865, 5.227, 7.174], [2.407, 1.551, 6.234], [0.613, 4.854, 17.747], [1.667, 4.461, 15.078], [0.943, 5.465, 8.381], [9.067, 4.085, 7.252], [7.772, 9.158, 9.264], [8.355, 8.125, 13.495], [0.387, 9.993, 7.783], [9.331, 1.552, 16.525], [7.843, 1.094, 13.534], [1.448, 0.438, 5.538], [8.329, 0.896, 10.934], [4.675, 5.14, 13.442], [7.754, 7.709, 8.472], [9.895, 2.315, 11.956], [8.077, 10.421, 8.238], [6.843, 3.99, 10.071], [3.279, 4.793, 12.597], [0.643, 8.482, 5.601], [5.111, 9.277, 6.162], [0.287, 9.986, 6.16], [4.492, 8.036, 7.045], [2.027, 2.975, 5.5], [0.948, 0.635, 8.784], [1.867, 4.512, 7.461], [0.496, 3.089, 19.67], [8.149, 10.118, 21.888], [8.462, 3.078, 19.77], [4.268, 10.112, 23.374], [5.448, 1.044, 17.452], [1.314, 9.7, 16.923], [7.347, 9.824, 16.022], [2.364, 5.828, 15.668], [1.779, 6.56, 17.979], [8.31, 4.739, 17.764], [4.303, 8.43, 19.221], [0.314, 1.357, 22.985], [3.889, 1.493, 15.986], [7.034, 1.37, 21.605], [8.424, 6.522, 19.692], [5.576, 8.475, 17.458], [5.566, 1.364, 22.998], [7.24, 6.56, 17.982], [2.906, 6.602, 21.894], [0.33, 10.162, 18.742], [1.459, 10.104, 23.412], [3.109, 6.674, 19.66], [4.268, 6.606, 23.376], [2.799, 8.422, 17.637], [1.46, 6.602, 23.412], [5.651, 10.066, 19.546], [6.713, 6.618, 23.426], [1.463, 3.103, 23.412], [0.447, 6.666, 19.504], [4.318, 4.862, 21.41], [0.316, 8.355, 22.989], [4.314, 1.36, 21.413], [0.315, 4.855, 22.988], [1.826, 3.197, 18.119], [6.212, 9.372, 12.572], [4.271, 3.114, 23.367], [5.656, 6.708, 19.386], [9.714, 1.466, 19.369], [9.814, 8.397, 19.278], [5.068, 3.081, 15.788], [4.356, 1.275, 19.304], [3.229, 4.871, 17.859], [9.711, 4.78, 19.301], [9.561, 1.369, 21.401], [5.572, 3.1, 19.178], [9.566, 8.363, 21.405], [4.318, 8.354, 21.416], [9.518, 10.118, 23.359], [5.565, 4.864, 23.0], [8.151, 6.618, 21.894], [8.247, 8.431, 18.012], [7.036, 8.366, 21.608], [6.714, 3.116, 23.42], [6.711, 10.116, 23.417], [5.822, 7.674, 14.564], [4.626, 4.915, 19.314], [3.172, 10.098, 19.795], [1.787, 1.355, 21.597], [9.52, 6.613, 23.367], [2.9, 1.37, 17.774], [8.149, 3.119, 21.889], [2.904, 10.106, 21.895], [0.761, 8.736, 15.06], [7.045, 10.077, 18.118], [0.23, 7.973, 17.354], [9.563, 4.866, 21.404], [1.792, 8.353, 21.604], [7.036, 4.871, 21.61], [1.788, 4.854, 21.599], [3.135, 3.08, 19.75], [9.522, 3.114, 23.361], [5.567, 8.362, 23.003], [2.904, 3.106, 21.89], [9.087, 8.553, 15.663], [8.764, 4.809, 15.541], [5.702, 2.825, 9.891], [2.308, 3.221, 15.992], [5.701, 9.1, 15.697], [9.496, 8.546, 12.045], [6.115, 0.496, 13.366], [3.721, 3.768, 11.412], [4.405, 5.057, 15.826], [8.083, 6.743, 16.116], [8.447, 10.186, 19.788], [6.697, 3.021, 17.378], [0.13, 4.59, 14.808], [8.253, 1.255, 17.8], [9.918, 10.66, 15.988], [1.326, 10.015, 13.93], [0.06, 2.123, 17.443], [2.231, 0.346, 15.386], [6.538, 6.678, 12.277], [2.474, 10.078, 12.57]]}, "run_times": ["melt and quench of 2 cells with the learned potential PET-MAD, 64 runs (164 atoms): 2,019 to 6,539 s each on 4 vCPUs (AMD EPYC, Intel Xeon).", "r²SCAN relaxation, 128 runs (164 atoms): 152 to 1,283 s each on 16 vCPUs (AMD EPYC, Intel Xeon).", "HSE06 single point, 3 runs (164 atoms): 629 to 732 s each on 16 vCPUs (AMD EPYC)."]}